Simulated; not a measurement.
{"formula": "FeZr6Br14", "space_group": "Cmce", "property": "effective masses", "method": {"name": "r²SCAN+rVV10 without spin–orbit coupling or phonons, as the bare bands' conductivity masses, averaged over each edge's carriers at 300 K", "program": "The DFT code and BoltzTraP2 26.3.1"}, "notes": ["A carrier's mass is the harmonic mean over directions.", "The distance to the next band is the least at one k-point, among the states within 0.1 eV of the edge.", "A density-of-states mass gives the effective density of states at 300 K, and can lie under the conductivity mass where a band isn't parabolic.", "Coordinates of k are in the reciprocal axes of the conventional cell.", "The remaining notes are on the crystal's structure and ground state.", "The gap of a halide in r²SCAN+rVV10 is typically 25 to 35% too narrow, by our tests."], "caution": "Some of these results are doubtful; see the notes after them.", "structure": {"cell": {"a": 14.995, "b": 13.415, "c": 12.249}, "sites": [["Fe", "4a", 0, 0, 0], ["Zr", "8f", 0, 0.1497, 0.1089], ["Zr", "16g", 0.1175, 0.0707, 0.883], ["Br", "8d", 0.2543, 0, 0], ["Br", "8e", 0.25, 0.3434, 0.25], ["Br", "8f", 0, 0.1556, 0.7353], ["Br", "16g", 0.125, 0.0889, 0.2507], ["Br", "16g", 0.1249, 0.2456, 0.9916]], "relaxed_in": "r²SCAN+rVV10", "starting_structure": "a calculated one from the Materials Cloud three-dimensional crystals database, as copied in the data set Massive Atomic Diversity"}, "values": {"electron_mass_mₑ": 11, "electron_masses_by_direction_mₑ": {"along a": 9.3, "along b": 9.4, "along c": 21}, "electron_density_of_states_mass_mₑ": 5.0, "effective_density_of_conduction_states_at_300_K_per_cm3": 2.8e+20, "conduction_bottom_at": "zone-boundary point k = (1, 0, 0)", "distance_to_the_next_conduction_band_eV": 0.0, "hole_mass_mₑ": 3.5, "hole_masses_by_direction_mₑ": {"along c": 2.6, "along b": 3.9, "along a": 4.7}, "hole_density_of_states_mass_mₑ": 6.7, "effective_density_of_valence_states_at_300_K_per_cm3": 4.3e+20, "valence_top_at": "Γ", "distance_to_the_next_valence_band_eV": 0.0}, "ground_state": {"method": "r²SCAN+rVV10", "program": "dft", "energy_above_hull_meV_per_atom": 0, "magnetic_order": "none"}, "notes_on_the_results": {"notes": ["Two bands meet at the valence top, to within 5 meV."], "on_the_method": {"known_error": "We have no test on bands as narrow as its electrons' and holes', whose masses depend strongly on the functional, and whose real carriers often hop as small polarons."}}, "run_times": {"this_property": ["r²SCAN+rVV10 single point with band energies, 6 runs (42 atoms, 8 k-points): from 20 s (bands at 14 k-points) to 3.0 min (bands at 320 k-points) on 16 vCPUs (AMD EPYC), summing to 10 min.", "BoltzTraP2, band interpolation and Boltzmann transport (42 atoms, 15 bands, 377 irreducible k-points): 7 s on 4 vCPUs (AMD EPYC).", "Together these used 2.7 vCPU-hours."]}}